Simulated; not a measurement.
{"formula": "Cs2RbK3F6", "space_group": "C2/m", "property": "refractive index and optical absorption", "method": {"name": "r²SCAN by independent particles, moved to HSE06's gap, without excitons, local fields, phonons or spin–orbit coupling", "program": "dft", "known_error": "In our tests on 54 crystals with direct gaps over 1.2 eV, it missed the refractive index measured below the gap by 3% on average, while Abbe numbers were about a quarter too high, and absorption near the edge was often only half the measured."}, "notes": ["The onsets rest on HSE06's gap, which is too narrow in such halides, and leave out excitons, which lower a real edge and so take back part of that error. In our tests on five, that gap lay from 1.5 eV under the measured edge of absorption to 0.3 above it.", "The remaining notes are on the crystal's structure and ground state.", "The gap of a halide in r²SCAN is typically 25 to 35% too narrow, by our tests."], "structure": {"cell": {"a": 17.314, "b": 3.955, "c": 7.954, "beta": 103.66}, "sites": [["Cs", "4i", 0.3336, 0, 0.6696], ["Rb", "2a", 0, 0, 0], ["K", "2c", 0, 0, 0.5], ["K", "4i", 0.3346, 0, 0.1655], ["F", "4i", 0.1581, 0, 0.6013], ["F", "4i", 0.1688, 0, 0.0622], ["F", "4i", 0.4939, 0, 0.2536]], "relaxed_in": "r²SCAN", "starting_structure": "a calculated one from the Alexandria database"}, "values": {"refractive_index_at_long_wavelengths": 1.46, "electronic_permittivity": 2.12, "refractive_index_at_589_nm": 1.47, "birefringence_at_long_wavelengths": 0.003, "birefringence_at_589_nm": 0.004, "abbe_number": 85, "onset_of_direct_absorption_at_1_per_μm_eV": 7.87, "onset_above_band_gap_eV": 0.17, "onset_of_direct_absorption_at_10_per_μm_eV": 8.57, "direct_absorption_at_589_nm_per_μm": 0, "efficiency_of_an_ideal_solar_cell_0.5_μm_thick_by_direct_absorption_percent": 0.0}, "ground_state": {"method": "r²SCAN", "program": "dft", "energy_above_hull_meV_per_atom": 20, "magnetic_order": "none"}, "notes_on_the_results": {"notes": ["Every transition is moved up by 1.23 eV, which makes the least direct gap 7.76 eV, as in HSE06. The band gap in HSE06 is 7.70 eV, and without phonons nothing is absorbed between the two.", "The transition across r²SCAN's least direct gap, at Γ, is forbidden or nearly so: its Kane energy 2|p|²/m is under 0.01 eV. The first transition at that point whose mean Kane energy is 1 eV or more lies 0.07 eV higher.", "Some polarisation reaches 1 per μm at 7.82 eV, and at 7.90 eV all of them do, a spread of 0.08 eV. The first polarisation lies at 32° from c and the last along b, 90° apart.", "Up to 15 eV, the mean ε₂, smoothed by 0.1 eV, has peaks of 1.8 at 11.0 eV, 1.4 at 12.6 eV and 2.3 at 13.9 eV."]}, "run_times": {"this_property": ["HSE06 single point with band energies (12 atoms, 30 k-points, bands at 4 k-points): 16 s on 16 vCPUs (Intel Xeon).", "r²SCAN single point with independent-particle optics (12 atoms, 80 k-points, 106 bands, k·p interpolation between the k-points): 84 s on 4 vCPUs (Intel Xeon).", "r²SCAN single point with independent-particle optics (12 atoms, 80 k-points, 1 k-point for the optics, 36 empty bands): 33 s on 4 vCPUs (Intel Xeon).", "Together these used 12 vCPU-minutes."]}}